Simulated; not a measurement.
{"formula": "RbCu2Br3", "space_group": "Cmcm", "property": "Seebeck coefficient against doping and temperature", "of": {"carriers": "electrons"}, "method": {"name": "Boltzmann equation at a constant relaxation time, on HSE06's bands with spin–orbit coupling, as our own script fitted them to its levels and r²SCAN's", "program": "The DFT code and BoltzTraP2 26.3.1", "known_error": "In our only tests with gaps over 1 eV in r²SCAN, on three oxides and TiCoSb, whose gaps reach 2.2 eV, it fell short of all 14 measured coefficients, typically by a third."}, "notes": ["BoltzTraP2 interpolated the bands from 85 k-points that symmetry leaves distinct, and misses further points near the edges by about 2 meV.", "Each mass is that of one parabolic band with as many electrons and the same conductivity or Seebeck coefficient.", "The values without an axis are for grains of all orientations side by side.", "While one sign of carrier conducts, the coefficient depends on how the relaxation time changes with energy, and not on its length. The second set of values has scattering in proportion to the density of states, which in doped crystals missed measurements by more, nearly always falling short, and sometimes had the wrong sign.", "The highest power factor is sought among the dopings of 10¹⁷ to 10²¹ per cm³ that give the coefficient the carriers' own sign, and leave the Fermi level within 0.5 eV of the gap.", "Doping only moves the Fermi level in the static crystal's bands, which is crude at 10²¹ per cm³. Phonon drag and polarons are left out, and whether the crystal can be so doped or so heated isn't calculated.", "The remaining notes are on the crystal's structure and ground state.", "r²SCAN binds monovalent Cu in halides too weakly against divalent Cu and the metal, by 0.3 to 0.5 eV for each Cu atom in our tests against measurement. So it makes the real CuCl, CuBr and CuI unstable, and halides with less Cu too stable.", "r²SCAN+rVV10 puts Cu's and Ag's filled d levels too high, so such a compound's gap is typically 1 to 2 eV too narrow, and can close."], "caution": "Some of these results are doubtful; see the notes after them.", "structure": {"cell": {"a": 10.051, "b": 12.448, "c": 5.197}, "sites": [["Rb", "4c", 0, 0.1964, 0.25], ["Cu", "8e", 0.3294, 0, 0], ["Br", "4c", 0, 0.6115, 0.25], ["Br", "8g", 0.2089, 0.8691, 0.25]], "relaxed_in": "r²SCAN+rVV10", "starting_structure": "a calculated one from the Materials Project"}, "values": {"net_doping_per_cm3": [1e+18, 1e+19, 1e+20, 1e+21], "seebeck_coefficient_microvolt_per_K": {"300 K": [-346, -163, -45, null], "600 K": [-437, -244, -87, null], "900 K": [-491, -295, -123, null]}, "seebeck_coefficient_with_scattering_by_density_of_states_microvolt_per_K": {"300 K": [-296, -123, -25, null], "600 K": [-386, -197, -53, null], "900 K": [-438, -244, -80, null]}, "seebeck_coefficient_by_axis_microvolt_per_K": {"a": {"300 K": [-346, -162, -45, null], "600 K": [-436, -243, -87, null], "900 K": [-490, -295, -123, null]}, "b": {"300 K": [-346, -163, -46, null], "600 K": [-437, -244, -88, null], "900 K": [-491, -296, -124, null]}, "c": {"300 K": [-347, -163, -45, null], "600 K": [-437, -244, -88, null], "900 K": [-491, -296, -123, null]}}, "conductivity_over_relaxation_time_1e18_per_ohm_m_s": {"300 K": [0.087, 0.85, 7.8, null], "600 K": [0.083, 0.83, 7.7, null], "900 K": [0.08, 0.8, 7.5, null]}, "conductivity_over_relaxation_time_by_axis_1e18_per_ohm_m_s": {"a": {"300 K": [0.089, 0.88, 7.9, null], "600 K": [0.085, 0.84, 7.8, null], "900 K": [0.082, 0.81, 7.6, null]}, "b": {"300 K": [0.09, 0.89, 8.2, null], "600 K": [0.087, 0.86, 8.0, null], "900 K": [0.084, 0.83, 7.8, null]}, "c": {"300 K": [0.081, 0.8, 7.3, null], "600 K": [0.078, 0.77, 7.2, null], "900 K": [0.075, 0.74, 7.0, null]}}, "fermi_level_above_the_conduction_band_bottom_eV": {"300 K": [-0.04, 0.04, 0.23, null], "600 K": [-0.13, 0.0, 0.22, null], "900 K": [-0.25, -0.06, 0.2, null]}, "conductivity_mass_in_electron_masses": {"300 K": [0.33, 0.33, 0.36, null], "600 K": [0.34, 0.34, 0.37, null], "900 K": [0.35, 0.35, 0.38, null]}, "seebeck_mass_in_electron_masses": {"300 K": [0.32, 0.32, 0.33, null], "600 K": [0.32, 0.32, 0.33, null], "900 K": [0.33, 0.33, 0.34, null]}, "highest_power_factor_over_relaxation_time_1e10_W_per_m_K2_s": {"300 K": 2.3, "600 K": 6.4, "900 K": 11}, "doping_at_that_power_factor_per_cm3": {"300 K": 2e+19, "600 K": 4e+19, "900 K": 8e+19}, "seebeck_coefficient_at_that_power_factor_microvolt_per_K": {"300 K": -129, "600 K": -136, "900 K": -138}, "gap_of_these_bands_eV": 3.35}, "ground_state": {"method": "r²SCAN+rVV10", "program": "dft", "energy_above_hull_meV_per_atom": 5, "magnetic_order": "none"}, "notes_on_the_results": {"notes": ["The bands are r²SCAN's, corrected by a fit to HSE06's own levels at 62 k-points. Near the edges the fit misses a point that is left out of it by about 28 meV, on average.", "The bands have a gap of 3.35 eV, against a gap of 2.17 eV in r²SCAN with spin–orbit coupling.", "Within 0.3 eV of their bottom, the conduction bands have minima at Γ (one valley). Near the valence band's top the fit misses one of HSE06's own levels by 126 meV.", "A null Seebeck coefficient at one doping is where the Fermi level would lie over 0.5 eV beyond the gap, which wasn't calculated."]}, "run_times": {"this_property": ["r²SCAN single point (12 atoms, 32 k-points): 9 s on 4 vCPUs (Intel Xeon Platinum 8488C).", "r²SCAN single point (12 atoms, 120 k-points): 15 s on 16 vCPUs (Intel Xeon).", "r²SCAN single point with band energies, 2 runs (12 atoms, 32 k-points): 7 s (bands at 5 k-points) and 20 s (bands at 58 k-points) on 4 vCPUs (Intel Xeon).", "r²SCAN+SOC single point with band energies, 5 runs (12 atoms, 32 k-points): from 8 s (bands at 4 k-points) to 28 s (bands at 52 k-points) on 16 vCPUs (AMD EPYC), summing to 84 s.", "Gaussian-process model of a hybrid's correction to the bands, 5 runs: 1 to 3 s each on 4 vCPUs (Intel Xeon), summing to 9 s.", "HSE06+SOC single point with band energies, 4 runs (12 atoms, 16 k-points, light settings): from 2.2 min (bands at 12 k-points) to 3.1 min (bands at 18 k-points) on 16 vCPUs, summing to 10 min.", "BoltzTraP2, band interpolation and Boltzmann transport (12 atoms, 13 bands, 85 irreducible k-points): 4 s on 4 vCPUs (Intel Xeon).", "BoltzTraP2, band interpolation and search for valleys (12 atoms, 13 bands, 85 irreducible k-points): 3 s on 4 vCPUs (AMD EPYC).", "Together these used 3.2 vCPU-hours."]}}